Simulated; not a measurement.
{"formula": "Ni9RuAl2", "space_group": "P4/mmm", "property": "electric field gradients and quadrupole couplings", "method": {"name": "r²SCAN", "program": "our DFT code", "known_error": "In our tests on 74 crystals, none a known magnet or with a U, 83 quadrupole couplings lay typically 10% from the measured ones, but small ones can be far off, and in four salts with nearly degenerate d orbitals Fe's Mössbauer splittings were mostly 1.6 to 3 times too large."}, "notes": ["The gradients are for atoms at rest. Vzz is the tensor's principal value of largest size. A coupling is the size of eQVzz/h, for the isotope's tabulated quadrupole moment Q (Stone, IAEA, INDC(NDS)-0833, 2021). A site's number counts its element's sites in the structure's order.", "The gradients are those of the magnetic state, whose order, uneven filling of the orbitals or slight distortion can give a site a gradient or an asymmetry that the structure's symmetry forbids. Where it makes a site's atoms differ, the largest is given. An NQR line leaves out the hyperfine field of that order, which would split it.", "The remaining notes are on the crystal's structure and ground state.", "r²SCAN can give a metal moments that are too large, or that the real one lacks, and can choose the wrong order."], "caution": "Some of these results are doubtful; see the notes after them.", "structure": {"cell": {"a": 3.558, "c": 10.596}, "sites": [["Ni", "1a", 0, 0, 0], ["Ni", "2e", 0, 0.5, 0.5], ["Ni", "2g", 0, 0, 0.3347], ["Ni", "4i", 0, 0.5, 0.1691], ["Ru", "1c", 0.5, 0.5, 0], ["Al", "2h", 0.5, 0.5, 0.3369]], "relaxed_in": "r²SCAN", "starting_structure": "a calculated one, made by putting other elements into a structure from the Materials Project or the Crystallography Open Database and relaxing it with the learned potential PET-OMat"}, "values": {"sites": {"Ni1": {"Vzz_1e21_V_per_m2": 0.8, "asymmetry": 0.0, "isotope": "61Ni", "quadrupole_coupling_size_MHz": 3.14, "highest_NQR_line_MHz": 1.57}, "Ni2": {"Vzz_1e21_V_per_m2": -1.88, "asymmetry": 0.19, "isotope": "61Ni", "quadrupole_coupling_size_MHz": 7.38, "highest_NQR_line_MHz": 3.71}, "Ni3": {"Vzz_1e21_V_per_m2": -1.08, "asymmetry": 0.0, "isotope": "61Ni", "quadrupole_coupling_size_MHz": 4.24, "highest_NQR_line_MHz": 2.12}, "Ni4": {"Vzz_1e21_V_per_m2": null}, "Ru": {"Vzz_1e21_V_per_m2": 1.25, "asymmetry": 0.0, "isotope": "101Ru", "quadrupole_coupling_size_MHz": 13.9, "highest_NQR_line_MHz": 4.18}, "Al": {"Vzz_1e21_V_per_m2": 0.01}}}, "ground_state": {"method": "r²SCAN", "program": "our DFT code", "energy_above_hull_meV_per_atom": 36, "magnetic_order": "ferromagnetic"}, "notes_on_the_results": {"notes": ["In 10²¹ V/m², Vzz comes out as −0.15 (asymmetry 0.78) at Ni4. That isn't given as a value, since it changes much with the k-points.", "At Al, a coarser mesh of k-points changes the gradient by 230%.", "By Löwdin's projections, Al's p orbital along the axis of Vzz holds 0.88 electrons, and the two across it 0.86 each on average. These counts move charge from anions to cations, so they compare only between sites with like neighbours, and to about 0.03 electron. In our tests an imbalance of under 0.2 electron followed the gradient poorly.", "The gradient at Ni1, Ni2 and Ni3 is less sure than the known error says. In our repeats of gradients over 0.3 × 10²¹ V/m² that passed our other checks, our DFT code's and VASP's sizes differed by over a quarter at 17 of 48 sites of Ni and 12 of 44 of Ir, against 4% of all others.", "At Ni1, Ni2, Ni3 and Ru, a coarser mesh of k-points may change the gradient by up to a quarter, or by 0.04 × 10²¹ V/m² where it is small.", "At Al the asymmetry comes out as 0.00, with Vzz along c, and 27Al's coupling and highest NQR line as 0.023 and 0.007 MHz. Only Vzz is given as a value, and it shows only that the gradient is near zero, since in a metal so small a one may be mostly the k-mesh's noise.", "The remaining notes are on the crystal's structure and ground state.", "The ground state leaves out spin–orbit coupling, which is strong on Ru, and can change or remove the moments, and with them the order and any gap."]}, "run_times": {"this_property": ["Our DFT code, r²SCAN single point with electric field gradients, 2 runs (12 atoms, spin-polarised): 38 s (726 k-points) and 59 s (1,296 k-points) on 16 vCPUs (AMD EPYC).", "Our DFT code, r²SCAN single point (12 atoms, 784 k-points, spin-polarised): 62 s on 16 vCPUs (AMD EPYC).", "Together these used 42 vCPU-minutes."]}}